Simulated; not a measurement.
{"formula": "LaPdPt", "space_group": "Imma", "property": "orbital make-up of the electronic states", "method": {"name": "r²SCAN, with Löwdin's projections of the states", "program": "our DFT code", "known_error": "In our tests on 61 crystals, our DFT code and VASP agreed within 0.05 eV on a centre and 1 point on a share nine times in ten, but another choice of orbitals often changes a share by 10 to 60% of itself, and typically moves a centre by 0.1 eV, or by 0.3 for an early metal's d and 0.7 for a metal's p."}, "notes": ["Our DFT code projects the states on free atoms' orbitals, made orthogonal by Löwdin's method, and our own script averages over energy, so counts and shares are approximate.", "A shell's centre is the mean energy of the middle 80% of its filled states, over all its element's atoms, and its marks are the means around their 10% and 90% points. Its count includes its share of the bonds, so a formally empty shell has one too.", "Energies are from the Fermi level, and states are counted down to −12 eV, or −17 for La 5d. A shell may have gaps between its marks, so its centre is a mean and needn't be a level. Weight in a distant band can pull a mark far out, and the centre too.", "Densities of states are of both spins, and are converged to about 5%, except beside narrow peaks and in dips. Those at the Fermi level are averaged over about 0.1 eV, so beside a steep edge they take in its tail.", "The rest of the states lies in shells that aren't named, such as most elements' outer s, or in no orbital, as between the atoms. Most metals' empty p shells aren't projected on, so their neighbours' counts and shares take in part of that weight.", "The d shell of La is wide enough to take in part of the neighbours' states, so its weight in the filled states and at the Fermi level can be too high.", "The f shell of La is empty in the free atom, so its count is mixed in from other states, and its weight in the filled states and at the Fermi level depends much on the projection.", "These states are calculated without spin–orbit coupling, which would split Pt 5d."], "values": {"filled_shells": {"La 5d": {"electrons_per_atom": 2.1, "centre_eV": -3.12, "lower_mark_eV": -5.4, "upper_mark_eV": -0.4}, "La 4f": {"electrons_per_atom": 0.2, "centre_eV": -2.52, "lower_mark_eV": -4.6, "upper_mark_eV": -0.4}, "Pd 4d": {"electrons_per_atom": 9.2, "centre_eV": -3.27, "lower_mark_eV": -4.9, "upper_mark_eV": -1.7}, "Pt 5d": {"electrons_per_atom": 8.9, "centre_eV": -3.45, "lower_mark_eV": -5.1, "upper_mark_eV": -1.6}}, "states_at_the_fermi_level_per_eV_per_atom": 0.41, "mean_states_per_eV_per_atom_in_ranges_from_the_fermi_level": {"−1.5 to 0 eV": 0.51, "−0.3 to 0 eV": 0.55, "0 to 0.3 eV": 0.35, "0 to 1.5 eV": 0.9}, "shares_at_the_fermi_level_percent": {"La 5d": 37, "Pt 5d": 14, "Pd 4d": 14, "La 4f": 6, "the rest": 29}, "states_at_the_fermi_level_per_eV_per_atom_of_its_element": {"La 5d": 0.45, "La 4f": 0.071, "Pd 4d": 0.17, "Pt 5d": 0.18}}, "structure": {"cell": {"a": 5.5, "b": 5.549, "c": 7.845}, "sites": [["La", "4e", 0, 0.25, 0.6263], ["Pd", "4c", 0.25, 0.25, 0.25], ["Pt", "4a", 0, 0, 0]], "relaxed_in": "r²SCAN", "starting_structure": "a calculated one from the Alexandria database"}, "ground_state": {"method": "r²SCAN", "program": "our DFT code", "energy_above_hull_meV_per_atom": 47, "magnetic_order": "none"}, "notes_on_the_results": {"notes": ["Within 1.5 eV of the Fermi level the density of states, per eV and atom and averaged over about 0.1 eV, is highest (1.29) at the upper end of that range. Within 1.5 eV of the Fermi level it is lowest (0.33) at +0.15 eV."]}, "run_times": {"this_property": ["Our DFT code, r²SCAN single point with density of states (6 atoms, 9×9×9 k-mesh, 17×17×17 k-mesh for the density of states): 28 s on 16 vCPUs (AMD EPYC)."]}}